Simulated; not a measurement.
{"formula": "CsNaMgTe2", "space_group": "C2/m", "property": "electric field gradients and quadrupole couplings", "method": {"name": "r²SCAN+rVV10", "program": "dft", "known_error": "In our tests on 74 crystals, 83 quadrupole couplings of various elements lay typically 10% from the measured ones, and within 25% four times in five, though small ones can be far off."}, "notes": ["The gradients are for atoms at rest. Vzz is the tensor's principal value of largest size. A coupling is the size of eQVzz/h, for the isotope's tabulated quadrupole moment Q (Stone, IAEA, INDC(NDS)-0833, 2021). A site's number counts its element's sites in the structure's order.", "Spin–orbit coupling is left out, which can move the gradients at and beside Te. In our tests it moved some heavy elements' by next to nothing, and Bi's in Bi₂Se₃ by over half.", "The remaining notes are on the crystal's structure and ground state.", "The gap in r²SCAN+rVV10 is typically 20 to 30% too narrow, by our tests.", "With spin–orbit coupling a gap in r²SCAN+rVV10 is usually too narrow, so it needn't be nearer the real one than the gap without."], "values": {"sites": {"Cs": {"Vzz_1e21_V_per_m2": -4.72, "asymmetry": 0.71, "isotope": "133Cs", "quadrupole_coupling_size_MHz": 0.391, "highest_NQR_line_MHz": 0.079}, "Na": {"Vzz_1e21_V_per_m2": -0.22, "asymmetry": 0.43, "Vzz_axis": "towards a neighbouring Te", "isotope": "23Na", "quadrupole_coupling_size_MHz": 0.552, "highest_NQR_line_MHz": 0.284}, "Mg": {"Vzz_1e21_V_per_m2": 0.42, "asymmetry": 0.16, "isotope": "25Mg", "quadrupole_coupling_size_MHz": 2.01, "highest_NQR_line_MHz": 0.6}, "Te1": {"Vzz_1e21_V_per_m2": -15.8, "asymmetry": 0.28}, "Te2": {"Vzz_1e21_V_per_m2": 14.1, "asymmetry": 0.15}}}, "structure": {"cell": {"a": 15.895, "b": 4.766, "c": 11.834, "beta": 122.81}, "sites": [["Cs", "4i", 0.1708, 0, 0.1296], ["Na", "4i", 0.3483, 0, 0.5782], ["Mg", "4i", 0.0339, 0, 0.6761], ["Te", "4i", 0.157, 0, 0.5766], ["Te", "4i", 0.4437, 0, 0.1748]], "relaxed_in": "r²SCAN+rVV10", "starting_structure": "a calculated one from the Alexandria database"}, "ground_state": {"method": "r²SCAN+rVV10", "program": "dft", "energy_above_hull_meV_per_atom": 30, "magnetic_order": "none"}, "run_times": {"this_property": ["r²SCAN+rVV10 single point with electric field gradients (10 atoms, 108 k-points): 11 s on 16 vCPUs (Intel Xeon)."]}}